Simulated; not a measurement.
{"formula": "SrCa2MgF8", "space_group": "P2/m", "property": "refractive index and optical absorption", "method": {"name": "r²SCAN by independent particles, moved to HSE06's gap, without excitons, local fields, phonons or spin–orbit coupling", "program": "dft", "known_error": "In our tests on 54 crystals with direct gaps over 1.2 eV, it missed the refractive index measured below the gap by 3% on average, while Abbe numbers were about a quarter too high, and absorption near the edge was often only half the measured."}, "notes": ["The onsets rest on HSE06's gap, which is too narrow in such halides, and leave out excitons, which lower a real edge and so take back part of that error. In our tests on five, that gap lay from 1.5 eV under the measured edge of absorption to 0.3 above it.", "The remaining notes are on the crystal's structure and ground state.", "The gap of a halide in r²SCAN is typically 25 to 35% too narrow, by our tests."], "values": {"refractive_index_at_long_wavelengths": 1.46, "electronic_permittivity": 2.12, "refractive_index_at_589_nm": 1.46, "birefringence_at_long_wavelengths": 0.007, "birefringence_at_589_nm": 0.007, "abbe_number": 110, "onset_of_direct_absorption_at_1_per_μm_eV": 9.12, "onset_above_band_gap_eV": 0.26, "onset_of_direct_absorption_at_10_per_μm_eV": 9.82, "direct_absorption_at_589_nm_per_μm": 0, "efficiency_of_an_ideal_solar_cell_0.5_μm_thick_by_direct_absorption_percent": 0.0}, "structure": {"cell": {"a": 3.954, "b": 7.514, "c": 5.381, "beta": 94.02}, "sites": [["Sr", "1a", 0, 0, 0], ["Ca", "2l", 0.5, 0.2653, 0.5], ["Mg", "1b", 0, 0.5, 0], ["F", "2m", 0.4894, 0, 0.7348], ["F", "2n", 0.4453, 0.5, 0.2298], ["F", "4o", 0.0318, 0.2783, 0.7549]], "relaxed_in": "r²SCAN", "starting_structure": "a calculated one from the Alexandria database"}, "ground_state": {"method": "r²SCAN", "program": "dft", "energy_above_hull_meV_per_atom": 81, "magnetic_order": "none"}, "notes_on_the_results": {"notes": ["Every transition is moved up by 1.40 eV, which makes the least direct gap 8.87 eV, as in HSE06. That is also its band gap, to within 0.02 eV.", "The transition across r²SCAN's least direct gap, at Γ, is weak: its Kane energy 2|p|²/m is 0.64 eV, as a mean over polarisations. The first transition at that point whose mean Kane energy is 1 eV or more lies 0.25 eV higher.", "Some polarisation reaches 1 per μm at 8.92 eV, and at 9.31 eV all of them do, a spread of 0.39 eV. The first polarisation lies at 10° from a and the last along b, 90° apart.", "Up to 16 eV, the mean ε₂, smoothed by 0.1 eV, has a peak of 3.3 at 13.0 eV."]}, "run_times": {"this_property": ["HSE06 single point with band energies (12 atoms, 45 k-points, bands at 7 k-points): 13 s on 16 vCPUs (AMD EPYC).", "r²SCAN single point with independent-particle optics (12 atoms, 108 k-points, 104 bands, k·p interpolation between the k-points): 57 s on 4 vCPUs (AMD EPYC).", "r²SCAN single point with independent-particle optics (12 atoms, 108 k-points, 1 k-point for the optics, 42 empty bands): 13 s on 4 vCPUs (AMD EPYC).", "Together these used 8.1 vCPU-minutes."]}}